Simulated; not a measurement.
{"formula": "Na3MgIn3I8", "space_group": "R-3m", "property": "orbital make-up of the electronic states", "method": {"name": "r²SCAN+rVV10, with Löwdin's projections of the states", "program": "our DFT code", "known_error": "In our tests on 61 crystals, our DFT code and VASP agreed within 0.05 eV on a centre and 1 point on a share nine times in ten, but another choice of orbitals often changes a share by 10 to 60% of itself, and typically moves a centre by 0.1 eV, or by 0.3 for an early metal's d and 0.7 for a metal's p."}, "notes": ["Our DFT code projects the states on free atoms' orbitals, made orthogonal by Löwdin's method, and our own script averages over energy, so counts and shares are approximate.", "A shell's centre is the mean energy of the middle 80% of its filled states, over all its element's atoms, and its marks are the means around their 10% and 90% points. Its count includes its share of the bonds, so a formally empty shell has one too.", "Energies are from the valence-band top, and states are counted down to −17 eV. A shell may have gaps between its marks, so its centre is a mean and needn't be a level. Weight in a distant band can pull a mark far out, and the centre too.", "The shares of the highest filled and the lowest empty state are means over any states that are degenerate with them. Those within 0.3 eV can differ, since a flatter band nearby can outweigh that state.", "The rest of the states lies in shells that aren't named, such as most elements' outer s, or in no orbital, as between the atoms. Most metals' empty p shells aren't projected on, so their neighbours' counts and shares take in part of that weight.", "These states are calculated without spin–orbit coupling, which would split I 5p and In 5p.", "The remaining notes are on the crystal's structure and ground state.", "The gap of a halide in r²SCAN+rVV10 is typically 25 to 35% too narrow, by our tests."], "structure": {"cell": {"a": 9.069, "c": 24.196}, "sites": [["Na", "9d", 0.5, 0, 0.5], ["Mg", "3b", 0, 0, 0.5], ["In", "9e", 0.5, 0, 0], ["I", "6c", 0, 0, 0.241], ["I", "18h", 0.1556, 0.8444, 0.5699]], "relaxed_in": "r²SCAN+rVV10", "starting_structure": "a calculated one from the Alexandria database"}, "values": {"filled_shells": {"In 5s": {"electrons_per_atom": 2.0, "centre_eV": -3.02, "lower_mark_eV": -4.8, "upper_mark_eV": -0.5}, "In 5p": {"electrons_per_atom": 1.0, "centre_eV": null, "lower_mark_eV": null, "upper_mark_eV": -2.0}, "I 5p": {"electrons_per_atom": 5.5, "centre_eV": -2.4, "lower_mark_eV": -3.9, "upper_mark_eV": -1.3}}, "shares_within_0.3_eV_of_the_valence_band_top_percent": {"I 5p": 62, "In 5s": 35, "the rest": 2}, "shares_within_0.3_eV_of_the_conduction_band_bottom_percent": {"In 5p": 69, "I 5p": 13, "the rest": 18}, "shares_of_the_highest_filled_state_percent": {"I 5p": 64, "In 5s": 35, "the rest": 1}, "shares_of_the_lowest_empty_state_percent": {"In 5p": 69, "I 5p": 15, "the rest": 16}}, "ground_state": {"method": "r²SCAN+rVV10", "program": "our DFT code", "energy_above_hull_meV_per_atom": 52, "magnetic_order": "none"}, "notes_on_the_results": {"notes": ["Part of In 5p lies far down, among the s bands, which pull its lower mark down to −12.5 eV, and can pull its centre too, which comes out at −4.19 eV, so neither is given as a value."]}, "run_times": {"this_property": ["Our DFT code, r²SCAN+rVV10 single point with density of states (15 atoms, 4×4×4 k-mesh, 8×8×8 k-mesh for the density of states): 64 s on 16 vCPUs (Intel Xeon)."]}}